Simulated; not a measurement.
{"formula": "V2Te3Se", "space_group": "Pm", "property": "altermagnetism and spin splitting", "method": {"name": "r²SCAN+rVV10", "program": "dft", "known_error": "Its classing of a given order agreed with a second analysis for all 137 antiferromagnets in our tests, so it is as sure as the calculated order and structure."}, "notes": ["The values leave out spin–orbit coupling.", "The remaining notes are on the crystal's structure and ground state.", "Without a U, r²SCAN+rVV10 can turn an insulating sulfide or selenide with moments into a metal, as r²SCAN did GaV₄S₈ in our tests, though most such metals had no gap in HSE06 either.", "r²SCAN+rVV10 can give a metal moments that are too large, or that the real one lacks, and can choose the wrong order.", "r²SCAN's large moments on V made several metals' volumes over 5% too large in our tests."], "caution": "The crystal's structure or ground state is in some doubt; see the notes after the results.", "structure": {"cell": {"a": 6.544, "b": 3.534, "c": 6.338, "beta": 90.62}, "sites": [["V", "1a", 0, 0, 0], ["V", "1b", 0.418, 0.5, 0.0116], ["Te", "1a", 0.2914, 0, 0.2983], ["Te", "1a", 0.6362, 0, 0.7754], ["Te", "1b", 0.7817, 0.5, 0.244], ["Se", "1b", 0.1281, 0.5, 0.7612]], "relaxed_in": "r²SCAN+rVV10", "starting_structure": "a calculated one from the Open Quantum Materials Database"}, "values": {"is_altermagnet": false, "largest_spin_moment_within_a_sphere_μB": 1.52}, "ground_state": {"method": "r²SCAN+rVV10", "program": "dft", "energy_above_hull_meV_per_atom": 80, "magnetic_order": "antiferromagnetic", "kind_of_order_is_decided_in_this_method": false}, "notes_on_the_results": {"notes": ["In the calculated order, spins are parallel out to 5.97 Å, and opposed in all of the V1–V1 pairs at 6.34 Å and in all of the V2–V2 pairs at 6.34 Å. An element's sites are numbered as they come in the structure. The real crystal's pattern can be another.", "It isn't an altermagnet, since a translation takes one spin's atoms to the other's, which makes the two spins' bands the same at every k-point. None of the orders that were searched is one.", "The remaining notes are on the crystal's structure and ground state.", "The magnetic order is undecided, since the lowest states are too close to rank with confidence."]}}